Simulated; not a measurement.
{"formula": "C12H8N4S", "space_group": "C2/c", "property": "Bader charges", "method": {"name": "r²SCAN+rVV10, with Bader's analysis of the density", "program": "our DFT code", "known_error": "In our tests on over 100 crystals, our DFT code's and VASP's mean charges of an element differed by 0.01 e in the median, and by about 0.3 e at most, in perchlorates, where our DFT code's match a calculation with all the electrons."}, "notes": ["Sites are numbered by element in the order of the structure's list, and are given only where an element's atoms differ by 0.05 e or more.", "A Bader charge is not an oxidation state: in a salt it's usually smaller, and in an alloy it also counts how the atoms share the space.", "Our own script averages the atoms' charges, and gives any maximum of the density on a bond between two like atoms of a non-metal or metalloid to those atoms.", "The remaining notes are on the crystal's structure and ground state.", "In a crystal of molecules, the gap in r²SCAN+rVV10 was typically 35 to 45% narrower than by G₀W₀ in our tests."], "structure": {"cell": {"a": 26.332, "b": 5.685, "c": 6.838, "beta": 104.65}, "sites": [["C", "8f", 0.0447, 0.1493, 0.2429], ["C", "8f", 0.0984, 0.1992, 0.2364], ["C", "8f", 0.1131, 0.4177, 0.175], ["C", "8f", 0.1375, 0.0279, 0.2957], ["C", "8f", 0.1649, 0.4525, 0.1713], ["C", "8f", 0.2005, 0.2685, 0.228], ["H", "8f", 0.0843, 0.4428, 0.6314], ["H", "8f", 0.1276, 0.1406, 0.8508], ["H", "8f", 0.1779, 0.3802, 0.6252], ["H", "8f", 0.241, 0.2916, 0.2218], ["N", "8f", 0.0253, 0.0634, 0.7461], ["N", "8f", 0.1872, 0.06, 0.2912], ["S", "4e", 0, 0.3697, 0.25]], "relaxed_in": "r²SCAN+rVV10", "starting_structure": "a measured one from the Crystallography Open Database"}, "values": {"mean_charges_e": {"C": 0.25, "H": 0.09, "N": -1.01, "S": 0.31}, "charges_of_unlike_sites_e": {"C1": 0.44, "C2": 0.0, "C3": -0.05, "C4": 0.59, "C5": -0.03, "C6": 0.55, "N1": -0.72, "N2": -1.29}, "mean_basin_volumes_Å3": {"C": 9.8, "H": 5.8, "N": 15.3, "S": 22.5}}, "ground_state": {"method": "r²SCAN+rVV10", "program": "our DFT code", "energy_above_hull_meV_per_atom": 266, "magnetic_order": "none"}, "notes_on_the_results": {"notes": ["The remaining notes are on the crystal's structure and ground state.", "Its volume ends 6% smaller than in the measured structure from which it began. The calculation leaves out thermal and zero-point expansion."]}, "run_times": {"this_property": ["Our DFT code, r²SCAN+rVV10 single point with Bader charges (50 atoms, 80 k-points): 16 s on 16 vCPUs (AMD EPYC)."]}}